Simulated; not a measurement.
{"formula": "Ba2RuIrO6", "space_group": "R-3m", "property": "magnetic ground state among collinear orders", "method": {"name": "r²SCAN", "program": "dft", "known_error": "On insulators without a U in our tests, it told rightly whether a magnet has a net moment or is an antiferromagnet in 124 of 135, missed measured ordered moments by 0.4 μB on average, and gave an order to 9 of 22 that really have none. Its competing phases and elements may have used one too. Put on one zero, their energies agreed within 0.13 meV per atom in nine of ten, but about one magnetic run in fifty ended in another state."}, "notes": ["The moments are spins alone, and a site's is that within a sphere whose radius is about 0.4 of its atom's shortest bond. That holds only a third to three quarters of a 4d or 5d ion's spin.", "A label such as O1 counts that element's sites, in the structure's order.", "The values with spin–orbit coupling rest on a further run, with no atom moved and the spins started along c. All the others leave it out.", "The magnetic orders were compared without spin–orbit coupling, which is strong on Ru, and can change which is lowest."], "caution": "Some of these results are doubtful; see the notes after them.", "structure": {"cell": {"a": 5.745, "c": 28.888}, "sites": [["Ba", "6c", 0, 0, 0.1252], ["Ba", "6c", 0, 0, 0.2887], ["Ru", "6c", 0, 0, 0.4097], ["Ir", "3a", 0, 0, 0], ["Ir", "3b", 0, 0, 0.5], ["O", "18h", 0.1544, 0.8456, 0.4539], ["O", "18h", 0.1648, 0.8352, 0.0401]], "relaxed_in": "r²SCAN", "starting_structure": "a calculated one from the Alexandria database"}, "values": {"magnetic_order": "antiferromagnetic", "kind_of_order_is_decided_in_this_method": false, "net_moment_μB_per_formula_unit": 0.0, "site_moments_μB": {"Ru": [1.2, -1.2], "O1": [0.05, -0.05], "O2": [0.15, -0.15]}, "with_spin_orbit": {"sizes_of_spin_moments_μB": {"Ru": 1.18, "O": 0.1}}, "without_it_on_the_same_k_points": {"sizes_of_spin_moments_μB": {"Ru": 1.2, "O": 0.1}}, "list_of_orders": [{"order": "the ground state's order (spins opposed in all of the Ru–Ru pairs at 5.07 Å and all at 5.54 Å)", "energy_meV_per_magnetic_atom": -109}, {"order": "spins opposed in none of the Ir1–Ru pairs at 4.00 Å, all of the Ru–Ru pairs at 5.07 Å and none at 5.54 Å (0.5 μB on Ir)", "energy_meV_per_magnetic_atom": -76}, {"order": "spins opposed in 1/3 of the Ir1–Ru pairs at 4.00 Å, all of the Ru–Ru pairs at 5.07 Å and 2/3 at 5.54 Å (0.2 μB on Ir)", "energy_meV_per_magnetic_atom": -74}, {"order": "parallel spins (0.8 μB on Ru and 0.4 μB on Ir)", "energy_meV_per_magnetic_atom": 0}]}, "ground_state": {"method": "r²SCAN", "program": "dft", "energy_above_hull_meV_per_atom": 7}, "notes_on_the_results": {"notes": ["By their coarse meshes of k-points, the list's energies can be several meV off.", "The magnetic order is undecided, since a last start reached a state below the one that is given, and no other orders were tried there. Spins are opposed in all of the Ru–Ru pairs at 5.21 Å and in all at 5.52 Å. The spins form alternating (001) layers, 4.4 to 5.2 Å apart.", "This is the lowest state, but for one that is told of below, found from 15 collinear starts. The list's distances and energies, per Ru, are from rougher runs with fewer k-points, on the structure relaxed from parallel spins. With the two compared states relaxed and with the full k-points, this state lies 139 meV per Ru below parallel spins. The list leaves out further states, from +3.2 up. In the list, the states at −76, −74 and 0 are metals.", "Relaxed from bonds that are long and short in turn from ion to ion, which the starting structure's symmetry forbids, the crystal reaches a state with opposed spins that lies 23 meV per Ru below the state that is given, with a gap of about 0.6 eV. That shifts atoms by up to 0.30 Å, and the gain includes any tilts or other moves that come with it. So it would distort, and the values are the undistorted crystal's.", "Without a U, the gap in r²SCAN of a compound with moments on an open d shell can be several times too narrow."]}}